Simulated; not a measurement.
{"material": "amorphous Si₀.₉Al₀.₁O₁.₉₅ on SiGe₃", "family": "amorphous insulators on silicon, germanium and other cubic channels", "design": {"channel": "SiGe3", "host": "Si", "guest": "Al", "share": 0.1, "nitrogen": 0}, "what": "one cell of amorphous Si₀.₉Al₀.₁O₁.₉₅", "formula": "Al4O78Si36", "method": "Quenched from the melt with the learned potential PET-MAD, which also gave the vibrations, and relaxed with its cell in r²SCAN (our DFT code). The gap with vibrations is from one snapshot, so its difference from the gap at rest is noisy. A gap is at Γ. It passes over one filled level for every 20 anions, and up to as many empty ones that are spread over fewer than ten atoms. The optical permittivity is from r²SCAN in VASP.", "check_against_measurements": {"summary": "This method failed its check, against internal photoemission from one group on 12 channels and photoemission from seven groups on silicon. Between channels, a change in the insulator's conduction edge over the channel's valence edge was 0.68 eV off (root mean square), where 0.5 was allowed and predicting no change gives 0.70. A change of insulator was 0.69 eV off for electrons, against 0.64, and 0.87 for holes, against 0.92. Without silica, both were about twice as far off as predicting no change. Against internal photoemission, the conduction edges of insulators other than silica lay 0.5 eV too low on silicon, on average, and 0.5 eV too high on germanium. Barriers for holes were 0.7 eV too high on average, and Al₂O₃'s and HfO₂'s on silicon 0.9 to 2.3 eV too high. Nine of the alloy channels weren't compared, SiGe among them. The channel's gap, which the barrier for electrons subtracts, is unchecked, as are the density, the permittivity and the bonds.", "properties": {}}, "caveats": ["By our own rule, a cell is partly crystallised if its cations' strongest Bragg peak is over half a perfect crystal's. Glassy ones have 0.15 to 0.4 of it, and some lie between.", "The hybrid's gaps of these glasses can miss those of real films by about 2 eV either way. Silica's is 9.9 eV against a measured 8.9 (Afanas'ev and Stesmans, 2000)."], "quench_ps": 13.8, "partly_crystallised": false, "density_g_cm3": 2.116, "optical_permittivity_zz": 2.08, "gap_ev": {"r2scan": 5.355, "hse06": 6.447, "dielectric_dependent_pbe0": 9.572, "dielectric_dependent_pbe0_with_vibrations": 9.475}, "cations": {"Al": {"anions_around": 3.5, "median_bond_angstrom": 1.725}, "Si": {"anions_around": 3.972, "median_bond_angstrom": 1.619}}, "largest_force_left_ev_angstrom": 0.051, "structure_from_learned_potential": {"lattice_angstrom": [[12.281, 0.0, 0.0], [0.0, 12.281, 0.0], [0.0, 0.0, 12.281]], "sites_fractional": [["O", 0.9304, 0.9531, 0.5309], ["Si", 0.9283, 0.9081, 0.4084], ["Si", 0.7917, 0.7464, 0.7434], ["Al", 0.4283, 0.8326, 0.6246], ["O", 0.0351, 0.7701, 0.8725], ["O", 0.9192, 0.7755, 0.3971], ["O", 0.773, 0.2543, 0.9686], ["O", 0.3494, 0.0404, 0.9688], ["O", 0.9998, 0.5693, 0.9474], ["Si", 0.7286, 0.7573, 0.9726], ["O", 0.043, 0.5895, 0.6169], ["Si", 0.8167, 0.4552, 0.415], ["O", 0.6566, 0.269, 0.7901], ["O", 0.3886, 0.0927, 0.1687], ["Si", 0.0091, 0.1032, 0.7953], ["Si", 0.3637, 0.8199, 0.2313], ["O", 0.8176, 0.9598, 0.3586], ["Si", 0.9481, 0.6758, 0.9007], ["O", 0.8702, 0.7373, 0.006], ["Si", 0.1525, 0.5616, 0.6877], ["O", 0.1464, 0.1027, 0.4559], ["O", 0.8668, 0.6537, 0.8023], ["O", 0.8763, 0.4894, 0.5285], ["O", 0.3815, 0.8301, 0.8997], ["O", 0.0322, 0.9578, 0.3443], ["O", 0.7011, 0.4057, 0.4534], ["Si", 0.17, 0.3777, 0.4282], ["O", 0.0754, 0.4086, 0.5155], ["Si", 0.4805, 0.5521, 0.3787], ["O", 0.4539, 0.322, 0.8112], ["O", 0.2998, 0.7022, 0.2376], ["O", 0.5927, 0.5289, 0.5965], ["Si", 0.3467, 0.7577, 0.0074], ["O", 0.6934, 0.9983, 0.1918], ["O", 0.0549, 0.8274, 0.0702], ["O", 0.768, 0.0463, 0.9948], ["O", 0.5911, 0.623, 0.3812], ["O", 0.9681, 0.3233, 0.1622], ["Si", 0.5883, 0.6302, 0.6791], ["Si", 0.8506, 0.146, 0.9618], ["O", 0.3627, 0.8491, 0.1019], ["O", 0.8746, 0.8857, 0.1654], ["O", 0.0764, 0.8275, 0.6122], ["Si", 0.3497, 0.5945, 0.1742], ["Si", 0.2496, 0.41, 0.0543], ["O", 0.4475, 0.5488, 0.2504], ["Al", 0.0391, 0.2766, 0.0485], ["Si", 0.5404, 0.2658, 0.7253], ["Si", 0.1897, 0.7635, 0.6136], ["O", 0.7308, 0.8007, 0.8487], ["O", 0.3934, 0.615, 0.4566], ["O", 0.1074, 0.339, 0.3211], ["O", 0.2032, 0.6904, 0.5026], ["Si", 0.316, 0.9486, 0.8827], ["O", 0.5509, 0.0226, 0.037], ["O", 0.1814, 0.3017, 0.0764], ["Si", 0.9845, 0.2995, 0.2868], ["Si", 0.2665, 0.156, 0.4768], ["O", 0.2677, 0.4948, 0.1562], ["O", 0.3736, 0.3936, 0.0057], ["O", 0.1097, 0.4805, 0.7785], ["O", 0.2522, 0.2872, 0.477], ["Si", 0.7045, 0.3351, 0.8937], ["Si", 0.2726, 0.5783, 0.493], ["O", 0.3454, 0.9972, 0.7655], ["Si", 0.4653, 0.328, 0.9434], ["Si", 0.4395, 0.0925, 0.047], ["O", 0.7556, 0.4523, 0.8726], ["O", 0.017, 0.5868, 0.4003], ["O", 0.2194, 0.7269, 0.9872], ["O", 0.8851, 0.1229, 0.8337], ["O", 0.5877, 0.392, 0.9569], ["O", 0.7059, 0.6929, 0.6633], ["O", 0.3118, 0.9244, 0.2904], ["O", 0.8705, 0.8327, 0.6884], ["Si", 0.5904, 0.4198, 0.5247], ["Si", 0.1265, 0.8146, 0.9578], ["O", 0.9623, 0.1541, 0.0266], ["O", 0.9505, 0.6862, 0.2084], ["O", 0.4759, 0.2111, 0.002], ["O", 0.1922, 0.6838, 0.7216], ["O", 0.3225, 0.1164, 0.5884], ["Si", 0.772, 0.9096, 0.2477], ["O", 0.1863, 0.92, 0.9054], ["Si", 0.0032, 0.5186, 0.5153], ["Al", 0.6444, 0.534, 0.9075], ["O", 0.4974, 0.4323, 0.4308], ["Si", 0.0758, 0.4659, 0.9054], ["O", 0.4794, 0.9598, 0.6072], ["Si", 0.9233, 0.656, 0.3371], ["O", 0.1108, 0.17, 0.8158], ["O", 0.1904, 0.485, 0.9649], ["O", 0.5719, 0.5869, 0.8012], ["O", 0.0132, 0.3583, 0.9347], ["Si", 0.0838, 0.0804, 0.3398], ["O", 0.4858, 0.8045, 0.2742], ["O", 0.2367, 0.4895, 0.4027], ["Si", 0.3069, 0.0555, 0.2658], ["O", 0.4964, 0.7171, 0.6473], ["O", 0.0083, 0.9932, 0.7263], ["O", 0.2918, 0.8421, 0.6166], ["O", 0.4988, 0.1432, 0.7088], ["Si", 0.9427, 0.7846, 0.1219], ["O", 0.6803, 0.8541, 0.0432], ["O", 0.2538, 0.518, 0.6117], ["Al", 0.6, 0.7356, 0.304], ["O", 0.6768, 0.6414, 0.9947], ["O", 0.719, 0.7923, 0.2699], ["Si", 0.973, 0.9001, 0.6422], ["O", 0.8192, 0.5711, 0.3428], ["O", 0.5579, 0.3214, 0.6068], ["O", 0.8878, 0.3616, 0.3553], ["Si", 0.4106, 0.056, 0.665], ["O", 0.3992, 0.6455, 0.057], ["O", 0.988, 0.1683, 0.3178], ["Si", 0.673, 0.9866, 0.0619], ["O", 0.1783, 0.0825, 0.2454], ["O", 0.344, 0.1188, 0.3754]]}, "structure_after_r2scan": {"lattice_angstrom": [[12.366, -0.078, 0.463], [-0.078, 12.002, 0.339], [0.463, 0.339, 12.545]], "sites_fractional": [["O", 0.9132, 0.9499, 0.5254], ["Si", 0.9195, 0.9098, 0.4055], ["Si", 0.8113, 0.7525, 0.7546], ["Al", 0.4409, 0.845, 0.6186], ["O", 0.0432, 0.7749, 0.8801], ["O", 0.9058, 0.7755, 0.3986], ["O", 0.7689, 0.2469, 0.9595], ["O", 0.368, 0.0406, 0.9543], ["O", 0.0072, 0.5684, 0.9604], ["Si", 0.7351, 0.7507, 0.9777], ["O", 0.0302, 0.5803, 0.6183], ["Si", 0.8145, 0.4474, 0.4266], ["O", 0.6428, 0.2569, 0.7978], ["O", 0.3875, 0.0763, 0.1613], ["Si", 0.0213, 0.1123, 0.7808], ["Si", 0.3525, 0.811, 0.2284], ["O", 0.8215, 0.9725, 0.3488], ["Si", 0.9555, 0.6761, 0.911], ["O", 0.872, 0.7324, 0.0152], ["Si", 0.1411, 0.5707, 0.6808], ["O", 0.1489, 0.0901, 0.4577], ["O", 0.878, 0.6547, 0.8179], ["O", 0.8705, 0.473, 0.5367], ["O", 0.3863, 0.8253, 0.9045], ["O", 0.0343, 0.9526, 0.3471], ["O", 0.6951, 0.4004, 0.4631], ["Si", 0.1648, 0.3801, 0.4221], ["O", 0.0715, 0.4014, 0.5167], ["Si", 0.4719, 0.5444, 0.3728], ["O", 0.4464, 0.3268, 0.8284], ["O", 0.2916, 0.6884, 0.246], ["O", 0.6097, 0.555, 0.5853], ["Si", 0.3404, 0.7513, 0.0129], ["O", 0.6932, 0.0015, 0.1854], ["O", 0.053, 0.8278, 0.0722], ["O", 0.7723, 0.0329, 0.9858], ["O", 0.5841, 0.612, 0.3484], ["O", 0.9657, 0.3168, 0.1724], ["Si", 0.608, 0.645, 0.6773], ["Si", 0.8529, 0.1423, 0.9598], ["O", 0.3418, 0.8447, 0.1022], ["O", 0.8696, 0.8854, 0.164], ["O", 0.0938, 0.8637, 0.5878], ["Si", 0.3386, 0.58, 0.1828], ["Si", 0.244, 0.4027, 0.0603], ["O", 0.4271, 0.5222, 0.2569], ["Al", 0.0322, 0.2697, 0.0571], ["Si", 0.5293, 0.2722, 0.7391], ["Si", 0.194, 0.7801, 0.5916], ["O", 0.7461, 0.8072, 0.8575], ["O", 0.39, 0.6212, 0.4455], ["O", 0.1023, 0.3528, 0.3193], ["O", 0.1974, 0.7028, 0.4878], ["Si", 0.3251, 0.9463, 0.8813], ["O", 0.5548, 0.0068, 0.0357], ["O", 0.1727, 0.2913, 0.0817], ["Si", 0.9848, 0.2997, 0.2946], ["Si", 0.2668, 0.1504, 0.4691], ["O", 0.2514, 0.4863, 0.1592], ["O", 0.3731, 0.3859, 0.0238], ["O", 0.1118, 0.4944, 0.7858], ["O", 0.2473, 0.2838, 0.4574], ["Si", 0.6998, 0.3268, 0.8861], ["Si", 0.2656, 0.5881, 0.4828], ["O", 0.3462, 0.9842, 0.7567], ["Si", 0.4657, 0.3274, 0.9547], ["Si", 0.4462, 0.0803, 0.0421], ["O", 0.7545, 0.4446, 0.8497], ["O", 0.0111, 0.5877, 0.4072], ["O", 0.2162, 0.7187, 0.9909], ["O", 0.902, 0.1283, 0.8358], ["O", 0.5883, 0.3913, 0.9553], ["O", 0.7305, 0.704, 0.6745], ["O", 0.3026, 0.912, 0.2944], ["O", 0.9014, 0.8386, 0.7032], ["Si", 0.5884, 0.4365, 0.5344], ["Si", 0.1298, 0.8134, 0.9628], ["O", 0.9503, 0.1516, 0.0339], ["O", 0.9466, 0.6843, 0.2158], ["O", 0.4873, 0.2058, 0.0073], ["O", 0.1734, 0.6991, 0.7009], ["O", 0.3193, 0.1191, 0.5808], ["Si", 0.7706, 0.9189, 0.2497], ["O", 0.1956, 0.9229, 0.9131], ["Si", 0.9959, 0.5108, 0.5206], ["Al", 0.6509, 0.5316, 0.8969], ["O", 0.4933, 0.4368, 0.451], ["Si", 0.0833, 0.4671, 0.9121], ["O", 0.486, 0.9792, 0.5969], ["Si", 0.9189, 0.6554, 0.3451], ["O", 0.1285, 0.1611, 0.8079], ["O", 0.1979, 0.4782, 0.9636], ["O", 0.5808, 0.589, 0.7955], ["O", 0.0186, 0.3548, 0.9417], ["Si", 0.0883, 0.0767, 0.3468], ["O", 0.4784, 0.8008, 0.2498], ["O", 0.2316, 0.4977, 0.3998], ["Si", 0.307, 0.0468, 0.2663], ["O", 0.523, 0.7399, 0.6475], ["O", 0.0079, 0.0303, 0.6868], ["O", 0.3102, 0.8377, 0.591], ["O", 0.4782, 0.1557, 0.7106], ["Si", 0.9383, 0.7827, 0.1252], ["O", 0.682, 0.8386, 0.0559], ["O", 0.2426, 0.5274, 0.6031], ["Al", 0.5902, 0.7406, 0.2906], ["O", 0.6829, 0.6293, 0.988], ["O", 0.709, 0.8055, 0.2906], ["Si", 0.9815, 0.9198, 0.6266], ["O", 0.8159, 0.5687, 0.3575], ["O", 0.5523, 0.3473, 0.6307], ["O", 0.8854, 0.3558, 0.3649], ["Si", 0.4064, 0.0643, 0.6578], ["O", 0.3934, 0.6391, 0.066], ["O", 0.9948, 0.1675, 0.3342], ["Si", 0.6752, 0.9759, 0.0622], ["O", 0.1836, 0.0855, 0.2498], ["O", 0.3462, 0.1096, 0.3689]]}, "run_times": ["r²SCAN and HSE06 on the channel's crystal in our DFT code (8 atoms): 227 s on 16 vCPUs (AMD EPYC).", "melt, quench and vibrations of the glass with PET-MAD, 6 runs (118 atoms): 2,426 to 2,746 s each on 4 vCPUs (AMD EPYC).", "r²SCAN relaxation of the glass in our DFT code, 6 runs (118 atoms): 82 to 181 s each on 16 vCPUs (AMD EPYC, Intel Xeon).", "levels of the glass in our DFT code, once with HSE06 and twice with dielectric-dependent PBE0, 6 runs (118 atoms): 219 to 574 s each on 16 vCPUs (AMD EPYC, Intel Xeon).", "melt and quench of the insulator on the channel with PET-MAD, 10 runs (234 atoms): 566 to 1,296 s each on 16 vCPUs (AMD EPYC, Intel Xeon).", "r²SCAN relaxation of the stack in our DFT code, 10 runs (234 atoms): 288 to 669 s each on 16 vCPUs (AMD EPYC, Intel Xeon)."]}